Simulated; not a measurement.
{"formula": "Hf2TiFe", "space_group": "Imm2", "property": "relaxed structure and formation energy", "method": {"name": "r²SCAN", "program": "dft", "known_error": "On magnetic metals in our tests, it missed measured formation enthalpies by 0.08 eV per atom and volumes by 2% on average. Its competing phases and elements may have used any of our builds. Put on one zero, their energies agreed within 0.13 meV per atom in nine of ten, but about one magnetic run in fifty ended in another state."}, "notes": ["A learned potential took the relaxation's first steps, and DFT finished it. No distortion of lower symmetry was looked for, except any that an order of spins or orbitals brings, so the crystal may be unstable against one.", "The values with spin–orbit coupling rest on a further run, with no atom moved and the spins started along c. All the others leave it out.", "The hull is built from a list of measured and predicted phases of these elements, in the same method. Most of those were relaxed by a learned potential and then loosely by DFT, which in a few left the potential's cell as it was.", "In our tests the cohesive energies of 22 transition metals missed by 0.4 eV per atom on average, and a compound carries its elements' errors in proportion.", "The states at the Fermi level are averaged over about 0.1 eV.", "A label such as Hf1 counts that element's sites, in the structure's order.", "The formation energy is relative to hcp Hf, ω-Ti (lower in r²SCAN than its usual form) and ferromagnetic bcc Fe.", "Our list of phases has no other structure of this formula, so none was compared.", "r²SCAN puts the magnetic metals Cr, Fe and Co too low in energy beside many of their compounds, so one that has been made can seem unstable, most of all where that element is among its competing phases. In our tests, the formation energies of CoSb, Co₂P, Zr₂Co, HfCo₂, FeGe, FeSi and Cr₃Si lay about 0.1 to 0.2 eV per atom above measured ones, but those of Pt's alloys with Cr or Fe (CrPt₃, FePt, FePt₃ and Fe₃Pt) lay about as far below.", "r²SCAN can give a metal moments that are too large, or that the real one lacks, and can choose the wrong order."], "structure": {"cell": {"a": 3.201, "b": 4.653, "c": 9.509}, "sites": [["Hf", "2a", 0, 0, 0], ["Hf", "2b", 0, 0.5, 0.2162], ["Ti", "2a", 0, 0, 0.4254], ["Fe", "2b", 0, 0.5, 0.7253]], "relaxed_in": "r²SCAN", "before_relaxation": {"source": "a calculated one from the Alexandria database", "space_group": "Imm2", "cell": {"a": 3.175, "b": 4.669, "c": 9.504}, "sites": [["Hf", "2a", 0, 0, 0], ["Hf", "2b", 0, 0.5, 0.2172], ["Ti", "2a", 0, 0, 0.4283], ["Fe", "2b", 0, 0.5, 0.7257]]}}, "values": {"formation_energy_eV_per_atom": -0.036, "energy_above_hull_meV_per_atom": 78, "cohesive_energy_eV_per_atom": 5.55, "band_gap_eV": 0.0, "states_at_fermi_level_per_eV_per_atom": 0.71, "unenhanced_sommerfeld_coefficient_mJ_per_K2_per_mol_of_atoms": 1.68, "density_g_per_cm3": 10.8, "volume_Å3_per_atom": 17.7, "magnetic_order": "antiferromagnetic", "kind_of_order_is_decided_in_this_method": true, "net_moment_μB_per_formula_unit": 0.0, "formation_energy_with_spin_orbit_eV_per_atom": -0.044, "band_gap_with_spin_orbit_eV": 0.0, "states_at_fermi_level_with_spin_orbit_per_eV_per_atom": 0.72, "dimensions_of_bonding": 3, "is_polar": true, "nearest_neighbours_Å": {"Ti–Fe": 2.49, "Hf–Fe": 2.67}, "neighbours": {"Hf1": "2 Fe at 2.67 Å, 4 Ti at 2.91 Å and 6 Hf (2 at 3.10, 2 at 3.14 and 2 at 3.20 Å)", "Hf2": "4 Fe at 2.83 Å, 4 Ti (2 at 3.06 and 2 at 3.20 Å) and 6 Hf (2 at 3.10, 2 at 3.14 and 2 at 3.20 Å)", "Ti": "2 Fe at 2.49 Å (80° apart), 8 Hf (4 at 2.91, 2 at 3.06 and 2 at 3.20 Å) and 2 Ti at 3.20 Å", "Fe": "2 Ti at 2.49 Å and 6 Hf (2 at 2.67 and 4 at 2.83 Å)"}, "shortest_distances_of_other_pairs_Å": {"Fe–Fe": 3.2}, "lowest_mixture_of_other_formulas": [{"formula": "TiFe", "space_group": "Pm-3m", "share_of_atoms": 0.5, "formation_energy_eV_per_atom": -0.228, "structure_is_from": "the Materials Project"}, {"formula": "Hf", "share_of_atoms": 0.5}], "energy_above_that_mixture_meV_per_atom": 78}, "run_times": {"relaxation_and_ground_state": ["The learned potential PET-OMat, first guess at the structure, which DFT may not use (4 atoms): 8 s on 4 vCPUs (Intel Xeon).", "r²SCAN single point, 11 runs: from 7 s (4 atoms, 480 k-points, light settings) to 37 s (4 atoms, 480 k-points, spin-polarised, light settings) on 4 vCPUs, summing to 3.8 min.", "r²SCAN single point, 11 runs (spin-polarised): from 12 s (8 atoms, 288 k-points, light settings) to 2.9 min (16 atoms, 768 k-points) on 16 vCPUs, summing to 8.3 min.", "r²SCAN relaxation, 9 runs (spin-polarised): from 17 s (8 atoms, 640 k-points, 4 steps) to 2.0 min (4 atoms, 3,072 k-points, 6 steps) on 16 vCPUs, summing to 5.5 min.", "r²SCAN single point, 2 runs (4 atoms, spin-polarised, light settings): 31 s (432 k-points) and 1.7 min (480 k-points) on 4 vCPUs.", "r²SCAN single point with band energies (16 atoms, 768 k-points, bands at 164 k-points, spin-polarised): 1.8 min on 16 vCPUs (AMD EPYC).", "r²SCAN single point with density of states (16 atoms, 70 k-points, 560-point k-mesh for the density of states, spin-polarised): 45 s on 16 vCPUs (AMD EPYC).", "r²SCAN+SOC single point with density of states (16 atoms, 70 k-points, 560-point k-mesh for the density of states): 2.1 min on 16 vCPUs (AMD EPYC).", "Together these used 5.3 vCPU-hours."]}}